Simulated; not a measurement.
{"formula": "Rb3BS3", "space_group": "P2_1/c", "property": "orbital make-up of the electronic states", "method": {"name": "r²SCAN+rVV10, with Löwdin's projections of the states", "program": "our DFT code", "known_error": "In our tests on 61 crystals, our DFT code and VASP agreed within 0.05 eV on a centre and 1 point on a share nine times in ten, but another choice of orbitals often changes a share by 10 to 60% of itself, and typically moves a centre by 0.1 eV, or by 0.3 for an early metal's d and 0.7 for a metal's p."}, "notes": ["Our DFT code projects the states on free atoms' orbitals, made orthogonal by Löwdin's method, and our own script averages over energy, so counts and shares are approximate.", "A shell's centre is the mean energy of the middle 80% of its filled states, over all its element's atoms, and its marks are the means around their 10% and 90% points. Its count includes its share of the bonds, so a formally empty shell has one too.", "Energies are from the valence-band top, and states are counted down to −17 eV. A shell may have gaps between its marks, so its centre is a mean and needn't be a level. Weight in a distant band can pull a mark far out, and the centre too.", "The shares of the highest filled and the lowest empty state are means over any states that are degenerate with them. Those within 0.3 eV can differ, since a flatter band nearby can outweigh that state.", "These states are calculated without spin–orbit coupling, which would split Rb 4p.", "The remaining notes are on the crystal's structure and ground state.", "The gap in r²SCAN+rVV10 is typically 20 to 30% too narrow, by our tests."], "caution": "Some of these results are doubtful; see the notes after them.", "values": {"filled_shells": {"Rb 4p": {"electrons_per_atom": 6.0, "centre_eV": -10.7, "lower_mark_eV": -11.0, "upper_mark_eV": -10.4}, "B 2p": {"electrons_per_atom": 2.3, "centre_eV": null, "lower_mark_eV": null, "upper_mark_eV": -2.8}, "S 3p": {"electrons_per_atom": 4.9, "centre_eV": -1.75, "lower_mark_eV": -4.4, "upper_mark_eV": -0.4}}, "shares_within_0.3_eV_of_the_valence_band_top_percent": {"S 3p": 96, "the rest": 3}, "shares_within_0.3_eV_of_the_conduction_band_bottom_percent": {"B 2p": 43, "S 3p": 17, "the rest": 40}, "shares_of_the_highest_filled_state_percent": {"S 3p": 97, "the rest": 3}, "shares_of_the_lowest_empty_state_percent": {"B 2p": 46, "S 3p": 12, "the rest": 42}}, "structure": {"cell": {"a": 10.107, "b": 6.345, "c": 13.029, "beta": 103.33}, "sites": [["Rb", "4e", 0.0364, 0.222, 0.3588], ["Rb", "4e", 0.2574, 0.6494, 0.4931], ["Rb", "4e", 0.4009, 0.0619, 0.2996], ["B", "4e", 0.2331, 0.1199, 0.6274], ["S", "4e", 0.0827, 0.2136, 0.1179], ["S", "4e", 0.2814, 0.5735, 0.2349], ["S", "4e", 0.3409, 0.1536, 0.5334]], "relaxed_in": "r²SCAN+rVV10", "starting_structure": "a measured one from the Crystallography Open Database"}, "ground_state": {"method": "r²SCAN+rVV10", "program": "our DFT code", "energy_above_hull_meV_per_atom": 0, "magnetic_order": "none"}, "notes_on_the_results": {"notes": ["Part of B 2p lies far down, among the s bands, which pull its lower mark down to −12.1 eV, and can pull its centre too, which comes out at −6.02 eV, so neither is given as a value.", "The highest energy at which Rb 4p holds most of the states is −10.24 eV, and the next band begins 4.60 eV above that.", "The rest of the states lies in shells that aren't named, such as most elements' outer s, or in no orbital, as between the atoms. At the conduction-band bottom it is so large that the named shells are a poor description. Most metals' empty p shells aren't projected on, so their neighbours' counts and shares take in part of that weight.", "The remaining notes are on the crystal's structure and ground state.", "Learned potentials relaxed some other structures of this formula and put them higher, and DFT didn't calculate them, so one may still be lower."]}, "run_times": {"this_property": ["Our DFT code, r²SCAN+rVV10 single point with density of states (28 atoms, 36 k-points, 270-point k-mesh for the density of states): 85 s on 16 vCPUs (AMD EPYC)."]}}